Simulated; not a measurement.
{"material": "amorphous AlSmO₃ on InGaAs₂", "family": "amorphous insulators on silicon, germanium and other cubic channels", "design": {"channel": "InGaAs2", "host": "Sm", "guest": "Al", "share": 0.5, "nitrogen": 0}, "what": "one cell of amorphous AlSmO₃", "formula": "Al21Sm21O63", "method": "Quenched from the melt with the learned potential PET-MAD, which also gave the vibrations, and relaxed with its cell in r²SCAN (our DFT code). The gap with vibrations is from one snapshot, so its difference from the gap at rest is noisy. A gap is at Γ. It passes over one filled level for every 20 anions, and up to as many empty ones that are spread over fewer than ten atoms. The optical permittivity is from r²SCAN in VASP.", "check_against_measurements": {"summary": "This method failed its check, against internal photoemission from one group on 12 channels and photoemission from seven groups on silicon. Between channels, a change in the insulator's conduction edge over the channel's valence edge was 0.68 eV off (root mean square), where 0.5 was allowed and predicting no change gives 0.70. A change of insulator was 0.69 eV off for electrons, against 0.64, and 0.87 for holes, against 0.92. Without silica, both were about twice as far off as predicting no change. Against internal photoemission, the conduction edges of insulators other than silica lay 0.5 eV too low on silicon, on average, and 0.5 eV too high on germanium. Barriers for holes were 0.7 eV too high on average, and Al₂O₃'s and HfO₂'s on silicon 0.9 to 2.3 eV too high. Nine of the alloy channels weren't compared, SiGe among them. The channel's gap, which the barrier for electrons subtracts, is unchecked, as are the density, the permittivity and the bonds.", "properties": {}}, "known_limit": "Where our DFT code holds a lanthanide's 4f shell in the core, it uses pslibrary's PAW files with an added f projector. That projector was set by agreement with VASP, so a repeat in VASP isn't wholly independent.", "caveats": ["The learned potential treated Sm as Y. DFT has Sm with its 4f shell in the core, so the edges leave out any 4f levels.", "By our own rule, a cell is partly crystallised if its cations' strongest Bragg peak is over half a perfect crystal's. Glassy ones have 0.15 to 0.4 of it, and some lie between.", "The hybrid's gaps of these glasses can miss those of real films by about 2 eV either way. Silica's is 9.9 eV against a measured 8.9 (Afanas'ev and Stesmans, 2000)."], "quench_ps": 13.8, "partly_crystallised": false, "density_g_cm3": 5.202, "optical_permittivity_zz": 3.295, "gap_ev": {"r2scan": 4.07, "hse06": 5.062, "dielectric_dependent_pbe0": 6.285, "dielectric_dependent_pbe0_with_vibrations": 6.122}, "cations": {"Al": {"anions_around": 4.143, "median_bond_angstrom": 1.768}, "Sm": {"anions_around": 6.571, "median_bond_angstrom": 2.372}}, "largest_force_left_ev_angstrom": 0.025, "structure_from_learned_potential": {"lattice_angstrom": [[11.308, 0.0, 0.0], [0.0, 11.308, 0.0], [0.0, 0.0, 11.308]], "sites_fractional": [["Al", 0.9891, 0.2504, 0.541], ["O", 0.6646, 0.6318, 0.0887], ["Al", 0.235, 0.5021, 0.3277], ["Sm", 0.5998, 0.7106, 0.9031], ["Al", 0.2907, 0.6747, 0.9879], ["Sm", 0.5065, 0.2652, 0.051], ["O", 0.6919, 0.4165, 0.6044], ["Sm", 0.1801, 0.1938, 0.8918], ["Sm", 0.9233, 0.9621, 0.6459], ["O", 0.111, 0.3412, 0.5388], ["Sm", 0.1309, 0.0091, 0.4098], ["O", 0.2746, 0.134, 0.4061], ["O", 0.5608, 0.5238, 0.8321], ["O", 0.8193, 0.0623, 0.327], ["O", 0.0117, 0.5656, 0.8673], ["O", 0.0149, 0.1001, 0.5388], ["O", 0.9057, 0.2878, 0.1904], ["Al", 0.5768, 0.0354, 0.5749], ["O", 0.0709, 0.9305, 0.9981], ["O", 0.7837, 0.5346, 0.8976], ["Sm", 0.979, 0.6706, 0.5015], ["Al", 0.1367, 0.0203, 0.1068], ["O", 0.5334, 0.1317, 0.1846], ["Al", 0.6974, 0.8388, 0.6563], ["Al", 0.134, 0.8844, 0.8644], ["O", 0.5275, 0.3111, 0.8545], ["Sm", 0.7472, 0.2336, 0.3061], ["O", 0.5527, 0.893, 0.6418], ["O", 0.8451, 0.5422, 0.4176], ["O", 0.902, 0.08, 0.7993], ["O", 0.6928, 0.7189, 0.2887], ["O", 0.2646, 0.5213, 0.9717], ["Sm", 0.8691, 0.679, 0.7694], ["O", 0.4596, 0.3724, 0.6024], ["Al", 0.2501, 0.6902, 0.7156], ["O", 0.6676, 0.6894, 0.7067], ["Sm", 0.244, 0.7357, 0.4558], ["Sm", 0.2941, 0.263, 0.5526], ["Al", 0.7053, 0.5823, 0.3622], ["O", 0.8494, 0.859, 0.2157], ["O", 0.3164, 0.2962, 0.9952], ["O", 0.3604, 0.5837, 0.7151], ["Al", 0.6204, 0.1941, 0.8135], ["Al", 0.2823, 0.4199, 0.0903], ["O", 0.2887, 0.995, 0.1266], ["Al", 0.9115, 0.5772, 0.984], ["O", 0.4791, 0.8686, 0.8844], ["O", 0.5817, 0.1075, 0.9321], ["Al", 0.7634, 0.7576, 0.1295], ["O", 0.8273, 0.7823, 0.5597], ["O", 0.4635, 0.8547, 0.2027], ["O", 0.227, 0.3227, 0.7535], ["O", 0.7463, 0.2853, 0.8368], ["Sm", 0.485, 0.4195, 0.3582], ["Sm", 0.9805, 0.442, 0.2794], ["O", 0.8723, 0.7291, 0.0015], ["O", 0.8799, 0.317, 0.4439], ["O", 0.0535, 0.0034, 0.2372], ["Sm", 0.3781, 0.4288, 0.8295], ["Sm", 0.7345, 0.8964, 0.3905], ["Sm", 0.488, 0.6625, 0.1921], ["O", 0.1114, 0.1681, 0.0727], ["O", 0.0732, 0.8392, 0.4851], ["O", 0.2784, 0.887, 0.3439], ["Sm", 0.871, 0.9296, 0.9405], ["Al", 0.9617, 0.2135, 0.0648], ["O", 0.2308, 0.7548, 0.8612], ["O", 0.5743, 0.9984, 0.4197], ["O", 0.1347, 0.6283, 0.6309], ["O", 0.7407, 0.9811, 0.5738], ["O", 0.0086, 0.8426, 0.7812], ["Al", 0.8869, 0.2333, 0.8052], ["O", 0.217, 0.013, 0.8217], ["Al", 0.835, 0.4329, 0.5524], ["Al", 0.3061, 0.8555, 0.1927], ["O", 0.3486, 0.6117, 0.3324], ["Al", 0.5942, 0.2977, 0.5779], ["O", 0.2498, 0.7342, 0.1237], ["Al", 0.9011, 0.0027, 0.2099], ["O", 0.8834, 0.521, 0.1276], ["O", 0.4443, 0.6681, 0.0092], ["O", 0.9866, 0.2753, 0.9188], ["Sm", 0.5272, 0.9634, 0.0406], ["O", 0.6282, 0.1688, 0.6597], ["O", 0.4235, 0.4288, 0.1665], ["Sm", 0.4227, 0.0463, 0.3216], ["O", 0.1696, 0.4381, 0.1986], ["O", 0.9239, 0.3088, 0.6725], ["O", 0.307, 0.3902, 0.4057], ["O", 0.1074, 0.5794, 0.3795], ["Sm", 0.3866, 0.9415, 0.731], ["O", 0.6819, 0.4558, 0.2658], ["O", 0.8772, 0.0796, 0.0756], ["Al", 0.6703, 0.4211, 0.8822], ["O", 0.4222, 0.0893, 0.6056], ["O", 0.3022, 0.8046, 0.6246], ["Al", 0.7259, 0.492, 0.1194], ["O", 0.6626, 0.3802, 0.0378], ["O", 0.9127, 0.5402, 0.6353], ["O", 0.778, 0.8622, 0.7877], ["Sm", 0.0746, 0.4546, 0.7151], ["O", 0.6859, 0.8609, 0.0372], ["O", 0.5732, 0.5738, 0.4415], ["Sm", 0.5447, 0.5615, 0.6365], ["O", 0.5949, 0.2684, 0.4239]]}, "structure_after_r2scan": {"lattice_angstrom": [[11.185, -0.116, 0.096], [-0.116, 11.492, -0.164], [0.096, -0.164, 11.756]], "sites_fractional": [["Al", 0.9836, 0.2665, 0.5647], ["O", 0.6742, 0.6388, 0.0974], ["Al", 0.2402, 0.5118, 0.3351], ["Sm", 0.6171, 0.6999, 0.8774], ["Al", 0.2962, 0.6905, 0.9874], ["Sm", 0.4979, 0.2668, 0.0612], ["O", 0.6786, 0.4109, 0.6309], ["Sm", 0.1695, 0.1816, 0.9021], ["Sm", 0.9248, 0.9866, 0.6246], ["O", 0.1017, 0.365, 0.5414], ["Sm", 0.1106, 0.0223, 0.385], ["O", 0.2653, 0.1484, 0.3916], ["O", 0.5446, 0.5196, 0.8239], ["O", 0.8919, 0.0172, 0.3411], ["O", 0.0163, 0.5502, 0.8772], ["O", 0.0419, 0.127, 0.5443], ["O", 0.9086, 0.2677, 0.2178], ["Al", 0.6108, 0.0664, 0.5427], ["O", 0.0894, 0.9736, 0.9642], ["O", 0.773, 0.5385, 0.889], ["Sm", 0.9729, 0.6745, 0.5027], ["Al", 0.1484, 0.0166, 0.0962], ["O", 0.5197, 0.1989, 0.2338], ["Al", 0.6979, 0.8151, 0.6552], ["Al", 0.1541, 0.9022, 0.8457], ["O", 0.5226, 0.305, 0.8631], ["Sm", 0.7702, 0.1766, 0.3673], ["O", 0.611, 0.9153, 0.5903], ["O", 0.8243, 0.5457, 0.4264], ["O", 0.8695, 0.0809, 0.792], ["O", 0.6402, 0.7066, 0.3297], ["O", 0.2791, 0.5376, 0.9868], ["Sm", 0.9234, 0.6888, 0.7754], ["O", 0.4381, 0.3511, 0.6341], ["Al", 0.2421, 0.6935, 0.7196], ["O", 0.6273, 0.6845, 0.6769], ["Sm", 0.2462, 0.7566, 0.4502], ["Sm", 0.2707, 0.2664, 0.5448], ["Al", 0.6807, 0.5696, 0.3703], ["O", 0.8352, 0.8273, 0.2125], ["O", 0.3006, 0.3073, 0.0034], ["O", 0.2982, 0.5539, 0.7188], ["Al", 0.6152, 0.1872, 0.8311], ["Al", 0.2779, 0.4345, 0.0969], ["O", 0.3024, 0.9916, 0.1024], ["Al", 0.9012, 0.5647, 0.9766], ["O", 0.5158, 0.871, 0.8313], ["O", 0.5781, 0.1066, 0.9511], ["Al", 0.7738, 0.759, 0.0925], ["O", 0.8254, 0.8077, 0.5578], ["O", 0.466, 0.866, 0.2028], ["O", 0.2102, 0.3047, 0.763], ["O", 0.7403, 0.2857, 0.8426], ["Sm", 0.4928, 0.3675, 0.3408], ["Sm", 0.9691, 0.4416, 0.276], ["O", 0.8868, 0.7227, 0.9873], ["O", 0.8704, 0.3245, 0.4779], ["O", 0.074, 0.9439, 0.2038], ["Sm", 0.3641, 0.4148, 0.8385], ["Sm", 0.7342, 0.8709, 0.3911], ["Sm", 0.4847, 0.6678, 0.193], ["O", 0.1142, 0.1632, 0.1016], ["O", 0.0713, 0.8573, 0.4859], ["O", 0.2753, 0.9035, 0.335], ["Sm", 0.8713, 0.9446, 0.9216], ["Al", 0.9597, 0.191, 0.0942], ["O", 0.2318, 0.7633, 0.8605], ["O", 0.6274, 0.0238, 0.3811], ["O", 0.1013, 0.6665, 0.6574], ["O", 0.7763, 0.0807, 0.5386], ["O", 0.018, 0.8715, 0.7759], ["Al", 0.8825, 0.2312, 0.8234], ["O", 0.2507, 0.0137, 0.7966], ["Al", 0.8084, 0.4493, 0.5549], ["Al", 0.3071, 0.8674, 0.1901], ["O", 0.3418, 0.6322, 0.3314], ["Al", 0.5798, 0.2911, 0.6114], ["O", 0.2531, 0.7449, 0.1208], ["Al", 0.9184, 0.9574, 0.2054], ["O", 0.8786, 0.5061, 0.1136], ["O", 0.4526, 0.7196, 0.9985], ["O", 0.9688, 0.2379, 0.9491], ["Sm", 0.509, 0.9331, 0.0108], ["O", 0.5931, 0.1546, 0.6856], ["O", 0.417, 0.4416, 0.1694], ["Sm", 0.4334, 0.0516, 0.3387], ["O", 0.1683, 0.4493, 0.2089], ["O", 0.9516, 0.2986, 0.709], ["O", 0.3124, 0.4081, 0.4148], ["O", 0.1105, 0.5873, 0.3913], ["Sm", 0.4191, 0.9451, 0.6908], ["O", 0.6746, 0.4616, 0.2595], ["O", 0.8828, 0.0521, 0.0964], ["Al", 0.6579, 0.4215, 0.8763], ["O", 0.443, 0.0562, 0.5341], ["O", 0.3307, 0.7758, 0.6248], ["Al", 0.7174, 0.494, 0.121], ["O", 0.6452, 0.399, 0.0291], ["O", 0.9057, 0.5407, 0.6354], ["O", 0.7754, 0.8294, 0.7843], ["Sm", 0.0893, 0.4593, 0.7145], ["O", 0.6954, 0.861, 0.0167], ["O", 0.5665, 0.5146, 0.4534], ["Sm", 0.499, 0.5484, 0.6273], ["O", 0.5964, 0.2356, 0.4709]]}, "run_times": ["r²SCAN and HSE06 on the channel's crystal in our DFT code (8 atoms): 279 s on 16 vCPUs (AMD EPYC).", "melt, quench and vibrations of the glass with PET-MAD, 6 runs (105 atoms): 2,243 to 2,611 s each on 4 vCPUs (AMD EPYC).", "r²SCAN relaxation of the glass in our DFT code, 6 runs (105 atoms): 200 to 678 s each on 16 vCPUs (AMD EPYC, Intel Xeon).", "levels of the glass in our DFT code, once with HSE06 and twice with dielectric-dependent PBE0, 6 runs (105 atoms): 163 to 250 s each on 16 vCPUs (AMD EPYC).", "melt and quench of the insulator on the channel with PET-MAD, 10 runs (250 atoms): 831 to 1,536 s each on 16 vCPUs (AMD EPYC, Intel Xeon).", "r²SCAN relaxation of the stack in our DFT code, 10 runs (250 atoms): 314 to 713 s each on 16 vCPUs (AMD EPYC, Intel Xeon)."]}